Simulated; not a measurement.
{"formula": "Ta2MnPd8", "space_group": "C2/m", "property": "magnetic ground state among collinear orders", "method": {"name": "r²SCAN", "program": "dft", "known_error": "On metals of V to Ni other than oxides and halides in our tests, it told rightly whether a magnet has a net moment or is an antiferromagnet in 82 of 96, made strong magnets' net moments 14% too large on average, and gave moments to 13 of 22 that have no magnetic order. Its competing phases and elements may have used any of our builds. Put on one zero, their energies agreed within 0.13 meV per atom in nine of ten, but about one magnetic run in fifty ended in another state."}, "notes": ["The moments are spins alone, and a site's is that within a sphere whose radius is about 0.4 of its atom's shortest bond.", "A label such as Pd1 counts that element's sites, in the structure's order.", "The values with spin–orbit coupling rest on a further run, with no atom moved and the spins started along c. All the others leave it out.", "Plain r²SCAN's moments in the antiferromagnetic metals that we tested were about right where the measured ones are large, but 1 to 2 μB too high where those are about 2 μB or less. Plain r²SCAN also gives moments, small or large, to many metals that have no magnetic order."], "caution": "Some of these results are doubtful; see the notes after them.", "values": {"magnetic_order": "antiferromagnetic", "kind_of_order_is_decided_in_this_method": true, "net_moment_μB_per_formula_unit": 0.0, "site_moments_μB": {"Mn": [4.22, -4.22], "Pd1": [0.03, -0.03]}, "with_spin_orbit": {"sizes_of_spin_moments_μB": {"Mn": 4.22}}, "without_it_on_the_same_k_points": {"sizes_of_spin_moments_μB": {"Mn": 4.23}}, "list_of_orders": [{"order": "the ground state's order (spins opposed in none of the Mn–Mn pairs at 3.97 Å, all at 6.40 Å and none at 7.27 Å)", "energy_meV_per_magnetic_atom": -26}, {"order": "spins opposed in none of the Mn–Mn pairs at 3.97 Å, all at 6.40 Å and all at 7.27 Å", "energy_meV_per_magnetic_atom": -18.8}, {"order": "spins opposed in none of the Mn–Mn pairs at 3.97 Å, none at 6.40 Å and all at 7.27 Å", "energy_meV_per_magnetic_atom": -13.3}, {"order": "parallel spins", "energy_meV_per_magnetic_atom": 0}, {"order": "spins opposed in all of the Mn–Mn pairs at 3.97 Å, all at 6.40 Å and half at 7.27 Å", "energy_meV_per_magnetic_atom": 12.5}]}, "structure": {"cell": {"a": 13.978, "b": 3.973, "c": 6.397, "beta": 107.21}, "sites": [["Ta", "4i", 0.2792, 0, 0.3388], ["Mn", "2a", 0, 0, 0], ["Pd", "4i", 0.0998, 0, 0.4566], ["Pd", "4i", 0.1797, 0, 0.9131], ["Pd", "4i", 0.3557, 0, 0.8027], ["Pd", "4i", 0.4568, 0, 0.2712]], "relaxed_in": "r²SCAN", "starting_structure": "a calculated one from the Alexandria database"}, "ground_state": {"method": "r²SCAN", "program": "dft", "energy_above_hull_meV_per_atom": 93}, "notes_on_the_results": {"notes": ["By their coarse meshes of k-points, the list's energies can be several meV off.", "Spins are parallel out to 3.97 Å, and opposed in all of the Mn–Mn pairs at 6.40 Å and in none at 7.27 Å. The spins form alternating (001) layers, 6.1 Å apart.", "This is the lowest state found from six collinear starts. The list's distances and energies, per Mn, are from rougher runs with fewer k-points, on the structure relaxed from parallel spins. With the two compared states relaxed and with the full k-points, this state lies 18.6 meV per Mn below parallel spins. The list leaves out further states, from +15.9 up."]}}